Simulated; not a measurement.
{"formula": "Zr5Ir", "space_group": "C2/m", "property": "Mössbauer parameters", "of": {"nucleus": "193Ir"}, "method": {"name": "r²SCAN", "program": "dft", "known_error": "These runs use's own PAW data, which differ from the ground state's."}, "notes": ["Spin–orbit coupling is left out, which can move the gradients at and beside Ir. In our tests it moved some heavy elements' by next to nothing, and Bi's in Bi₂Se₃ by over half."], "structure": {"cell": {"a": 10.978, "b": 3.367, "c": 7.326, "beta": 109.82}, "sites": [["Zr", "2a", 0, 0, 0], ["Zr", "4i", 0.3311, 0, 0.1856], ["Zr", "4i", 0.3537, 0, 0.6448], ["Ir", "2c", 0, 0, 0.5]], "relaxed_in": "r²SCAN", "starting_structure": "a calculated one from the Alexandria database"}, "values": {"sites": {"Ir": {"isomer_shift_mm_per_s": 1.76, "quadrupole_splitting_mm_per_s": -2.09, "Vzz_1e21_V_per_m2": -13.2, "asymmetry": 0.43, "Vzz_axis": "at 88° to its shortest bond (to Zr)"}}}, "ground_state": {"method": "r²SCAN", "program": "dft", "energy_above_hull_meV_per_atom": 75, "magnetic_order": "none"}, "notes_on_the_results": {"notes": ["The parameters are for atoms at rest. Velocities are for the γ ray of 73 keV. The splitting has the sign of eQVzz, for the ground level's tabulated quadrupole moment Q of +751 mb (Stone, IAEA, INDC(NDS)-0833, 2021).", "By Löwdin's projections in the DFT code, Ir's d orbitals hold 8.00 electrons, and dxy + dx²−y² − (dxz + dyz)/2 − dz² is +0.02, with z along the axis of Vzz. These counts move charge from anions to cations, so they compare only between sites with like neighbours, and to about 0.03 electron. A positive imbalance makes Vzz more positive, but uneven p orbitals, which aren't counted, often outweigh it.", "The isomer shift is against Ir metal, from the density at the nucleus by a straight line that is fitted to the measured shifts of 7 sites. So few sites make the known error itself unsure, and five of them are complex ions, which we calculated in salts of our own choice."]}, "run_times": {"this_property": ["r²SCAN single point with electric field gradients (6 atoms, 3,240 k-points): 82 s on 4 vCPUs (Intel Xeon).", "r²SCAN single point with electric field gradients on a coarser k-mesh as a check (6 atoms, 1,617 k-points): 84 s on 4 vCPUs (Intel Xeon).", "r²SCAN single point (6 atoms, 800 k-points): 30 s on 4 vCPUs (AMD EPYC).", "Together these used 13 vCPU-minutes."]}}